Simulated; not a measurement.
{"formula": "BaSrMn2O5", "space_group": "P4/mmm", "property": "electronic permittivity and Born charges", "method": {"name": "HSE06 perturbation theory, with the ions held, on the structure from r²SCAN+U (U = 1.7 eV on Mn), in its magnetic order", "program": "dft", "known_error": "In our tests of HSE06 on 15 magnetic insulators, beside four in which it gave no value or didn't finish, the electronic permittivity was typically 6% from the measured one, and no crystal's mean error was much over 10%, except in two compounds of Eu, whose values were 20 and 51% too high."}, "notes": ["The indices and the reflectance, at normal incidence, hold well below the gap and above the vibrations, and the polarisability is by Clausius and Mossotti's relation. A single permittivity is a mean over directions, and the single index and the reflectance follow from the mean electronic permittivity. The principal indices are listed lowest first, and the birefringence is their spread.", "Tensors have x along a and y in the plane of a and b, and a Born tensor is that of the atom at its site's listed position, with a row for each direction of the field. An element's sites are numbered in the structure's order.", "The structure's stability wasn't tested in HSE06.", "The remaining notes are on the crystal's structure and ground state.", "In our tests on oxides, the gap in r²SCAN with a U missed measured ones by 0.5 eV on average, and was about as often too wide as too narrow.", "r²SCAN+U can choose the wrong magnetic order, or give one to a crystal that really has none."], "values": {"electronic_permittivity": 4.92, "refractive_index": 2.22, "principal_refractive_indices": [2.102, 2.276, 2.276], "birefringence": 0.174, "reflectance_below_the_gap": 0.143, "electronic_polarisability_Å3_per_formula_unit": 16.0, "electronic_permittivity_tensor": [[5.18, 0, 0], [0, 5.18, 0], [0, 0, 4.42]], "born_charges_e": [{"site": "Ba", "mean": 2.68, "tensor": [[2.86, 0, 0], [0, 2.86, 0], [0, 0, 2.34]]}, {"site": "Sr", "mean": 2.59, "tensor": [[2.16, 0, 0], [0, 2.16, 0], [0, 0, 3.46]]}, {"site": "Mn", "mean": 3.74, "tensor": [[4.66, 0, 0], [0, 4.66, 0], [0, 0, 1.91]]}, {"site": "O1", "mean": -2.4, "tensor": [[-2.1, 0, 0], [0, -2.1, 0], [0, 0, -2.99]]}, {"site": "O2", "mean": -2.59, "tensor": [[-4.42, 0, 0], [0, -1.69, 0], [0, 0, -1.66]]}]}, "structure": {"cell": {"a": 3.866, "c": 7.925}, "sites": [["Ba", "1a", 0, 0, 0], ["Sr", "1b", 0, 0, 0.5], ["Mn", "2h", 0.5, 0.5, 0.2542], ["O", "1c", 0.5, 0.5, 0], ["O", "4i", 0, 0.5, 0.2871]], "relaxed_in": "r²SCAN+U (U = 1.7 eV on Mn)", "starting_structure": "a calculated one from the Alexandria database"}, "ground_state": {"method": "r²SCAN+U", "program": "dft", "energy_above_hull_meV_per_atom": 29, "magnetic_order": "antiferromagnetic"}, "run_times": {"this_property": ["HSE06 single point (18 atoms, 36 k-points, spin-polarised): 2.1 min on 16 vCPUs (Intel Xeon).", "HSE06 DFPT permittivity and Born charges with their ground state (18 atoms, 36 k-points, further k-points of its own for the field's response, spin-polarised): 5.7 min on 32 vCPUs (Intel Xeon).", "Together these used 3.6 vCPU-hours."]}}